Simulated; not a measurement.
{"formula": "SnAs4S7", "space_group": "P2_1/m", "property": "electric field gradients and quadrupole couplings", "method": {"name": "r²SCAN+rVV10", "program": "dft", "known_error": "In our tests on 74 crystals, 83 quadrupole couplings of various elements lay typically 10% from the measured ones, and within 25% four times in five, though small ones can be far off."}, "notes": ["The gradients are for atoms at rest. Vzz is the tensor's principal value of largest size. A coupling is the size of eQVzz/h, for the isotope's tabulated quadrupole moment Q (Stone, IAEA, INDC(NDS)-0833, 2021). A site's number counts its element's sites in the structure's order.", "Spin–orbit coupling is left out, which can move the gradients at and beside Sn. In our tests it moved some heavy elements' by next to nothing, and Bi's in Bi₂Se₃ by over half."], "caution": "The crystal's structure or ground state is in some doubt; see the notes after the results.", "structure": {"cell": {"a": 10.969, "b": 3.619, "c": 14.017, "beta": 104.45}, "sites": [["Sn", "2e", 0.1181, 0.25, 0.2802], ["As", "2e", 0.426, 0.25, 0.8906], ["As", "2e", 0.5505, 0.25, 0.6317], ["As", "2e", 0.8319, 0.25, 0.0363], ["As", "2e", 0.8478, 0.25, 0.4785], ["S", "2e", 0.0106, 0.25, 0.6108], ["S", "2e", 0.0341, 0.25, 0.8964], ["S", "2e", 0.2656, 0.25, 0.4627], ["S", "2e", 0.3946, 0.25, 0.0432], ["S", "2e", 0.5569, 0.25, 0.3186], ["S", "2e", 0.7182, 0.25, 0.7611], ["S", "2e", 0.7389, 0.25, 0.1653]], "relaxed_in": "r²SCAN+rVV10", "starting_structure": "a guess, made by putting other elements into another crystal's structure, and relaxing or resizing it with learned potentials"}, "values": {"sites": {"Sn": {"Vzz_1e21_V_per_m2": -7.37, "asymmetry": 0.03}, "As1": {"Vzz_1e21_V_per_m2": -16.4, "asymmetry": 0.08, "Vzz_axis": "towards a neighbouring S", "isotope": "75As", "quadrupole_coupling_size_MHz": 123, "highest_NQR_line_MHz": 61.6}, "As2": {"Vzz_1e21_V_per_m2": -17.2, "asymmetry": 0.09, "Vzz_axis": "at 45° to its shortest bond (to S)", "isotope": "75As", "quadrupole_coupling_size_MHz": 129, "highest_NQR_line_MHz": 64.6}, "As3": {"Vzz_1e21_V_per_m2": -13.7, "asymmetry": 0.12, "Vzz_axis": "at 42° to its shortest bond (to S)", "isotope": "75As", "quadrupole_coupling_size_MHz": 103, "highest_NQR_line_MHz": 51.7}, "As4": {"Vzz_1e21_V_per_m2": -16.7, "asymmetry": 0.01, "Vzz_axis": "at 22° to its shortest bond (to S)", "isotope": "75As", "quadrupole_coupling_size_MHz": 125, "highest_NQR_line_MHz": 62.7}, "S1": {"Vzz_1e21_V_per_m2": 10.9, "asymmetry": 0.77, "isotope": "33S", "quadrupole_coupling_size_MHz": 18.2, "highest_NQR_line_MHz": 9.99}, "S2": {"Vzz_1e21_V_per_m2": -19.2, "asymmetry": 0.42, "isotope": "33S", "quadrupole_coupling_size_MHz": 32.2, "highest_NQR_line_MHz": 16.6}, "S3": {"Vzz_1e21_V_per_m2": -9.36, "asymmetry": 0.35, "isotope": "33S", "quadrupole_coupling_size_MHz": 15.7, "highest_NQR_line_MHz": 8.01}, "S4": {"Vzz_1e21_V_per_m2": 10.8, "asymmetry": 0.47, "isotope": "33S", "quadrupole_coupling_size_MHz": 18.2, "highest_NQR_line_MHz": 9.42}, "S5": {"Vzz_1e21_V_per_m2": -19.1, "asymmetry": 0.52, "isotope": "33S", "quadrupole_coupling_size_MHz": 32.1, "highest_NQR_line_MHz": 16.8}, "S6": {"Vzz_1e21_V_per_m2": 12.2, "asymmetry": 0.19, "isotope": "33S", "quadrupole_coupling_size_MHz": 20.5, "highest_NQR_line_MHz": 10.3}, "S7": {"Vzz_1e21_V_per_m2": 8.34, "asymmetry": 0.5, "isotope": "33S", "quadrupole_coupling_size_MHz": 14.0, "highest_NQR_line_MHz": 7.29}}}, "ground_state": {"method": "r²SCAN+rVV10", "program": "dft", "energy_above_hull_meV_per_atom": 77, "magnetic_order": "none"}, "notes_on_the_results": {"notes": ["By Löwdin's projections, As1's p orbital along the axis of Vzz holds 0.95 electrons, and the two across it 0.83 each on average; As2's p orbital along the axis of Vzz holds 1.07 electrons, and the two across it 0.82 each on average; As4's p orbital along the axis of Vzz holds 0.97 electrons, and the two across it 0.83 each on average. These counts move charge from anions to cations, so they compare only between sites with like neighbours, and to about 0.03 electron. In our tests such counts followed large changes of a gradient, but not always those of about 10%.", "The remaining notes are on the crystal's structure and ground state.", "In r²SCAN+rVV10, a gap as narrow as this crystal's is often half the real one, or less."]}, "run_times": {"this_property": ["r²SCAN+rVV10 single point with electric field gradients (24 atoms, 72 k-points): 17 s on 16 vCPUs (AMD EPYC).", "r²SCAN+rVV10 single point (24 atoms, 72 k-points): 26 s on 16 vCPUs (AMD EPYC).", "Together these used 11 vCPU-minutes."]}}